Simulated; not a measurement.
{"formula": "K2MnF4", "space_group": "I4/mmm", "property": "surface energy and band edges", "of": {"face": "(0 0 1)", "termination": "F, with K at 0.19 Å beneath it as cut"}, "method": {"name": "r²SCAN+U (U = 1.7 eV on Mn) on a slab, with HSE06 for the band edges that are marked so", "program": "dft", "known_error": "Magnets with a gap are untested, and on ten faces of other crystals ionisation energies were on average 0.8 eV too low in r²SCAN and 0.4 eV off in HSE06, and up to 1.7 and 1.1 too low. No slab in those tests had a U."}, "notes": ["The slab was started in the crystal's magnetic order, and no other was tried at the face.", "The band edges are the crystal's own, and leave out the face's states in the gap.", "The moments are sizes, for each element's outermost atoms, however deep those lie. Each is within a sphere whose radius is about 0.4 of its atom's shortest bond, so a change in that bond at the face changes the value by that alone.", "The cut breaks 11.5 K–F (2.57 Å) bonds per nm², for the two new faces together.", "With a U, the d or f electrons at a face may have several states, and no other was sought.", "The slab is bare and stoichiometric. A learned potential (PET-OMat) chose its cut and starting positions, from which r²SCAN+U relaxed it, with its middle held. A reconstruction may have been missed.", "The remaining notes are on the crystal's structure and ground state.", "In our tests on five chlorides and bromides, the gap in r²SCAN with a U was up to 1.5 eV too narrow. We have tested no fluoride, whose gap may be several eV too narrow.", "r²SCAN+U can choose the wrong magnetic order, or give one to a crystal that really has none."], "caution": "The crystal's structure or ground state is in some doubt; see the notes after the results.", "structure": {"cell": {"a": 4.176, "c": 13.204}, "sites": [["K", "4e", 0, 0, 0.3546], ["Mn", "2a", 0, 0, 0], ["F", "4c", 0, 0.5, 0], ["F", "4e", 0, 0, 0.1597]], "relaxed_in": "r²SCAN+U (U = 1.7 eV on Mn)", "starting_structure": "a calculated one from the Materials Project", "slab": {"atoms": 42, "thickness_A": 19.8, "surface_cell": {"a": 5.91, "b": 5.91, "gamma": 90.0}}}, "values": {"surface_energy_J_per_m2": 0.26, "ionisation_energy_eV": 4.16, "electron_affinity_eV": 0.35, "ionisation_energy_hse06_eV": 4.94, "electron_affinity_hse06_eV": 0.09, "filled_surface_states_above_valence_top_eV": 0.15, "tensile_surface_stress_averaged_over_directions_N_per_m": 0.4, "outer_atoms_move_out_from_slab_middle_A": {"F": -0.01}, "moment_within_spheres_of_topmost_atoms_μB": {"Mn": 4.21}, "their_moment_within_spheres_in_the_crystal_μB": {"Mn": 4.22}}, "ground_state": {"method": "r²SCAN+U", "program": "dft", "energy_above_hull_meV_per_atom": 1, "magnetic_order": "antiferromagnetic"}, "notes_on_the_results": {"notes": ["The remaining notes are on the crystal's structure and ground state.", "Learned potentials relaxed some other structures of this formula and put them higher, and DFT didn't calculate them, so one may still be lower."]}, "run_times": {"this_property": ["The learned potential PET-OMat, first guess at the structure, which DFT may not use (14 atoms): 10 s on 4 vCPUs (AMD EPYC).", "The learned potential PET-OMat, screening and relaxations of candidate slabs, 4 runs: from 87 s (at most 96 atoms, 1 face) to 6.9 min (at most 96 atoms, 12 faces) on 16 vCPUs (AMD EPYC), summing to 14 min.", "r²SCAN+U relaxation in a fixed cell, 6 runs (spin-polarised, cell with vacuum): from 14 s (28 atoms, 9 k-points, 3 steps) to 64 s (70 atoms, 6 k-points, 5 steps) on 16 vCPUs (AMD EPYC), summing to 3.7 min.", "r²SCAN+U single point, 8 runs (spin-polarised, cell with vacuum): from 16 s (28 atoms, 16 k-points) to 55 s (70 atoms, 9 k-points) on 16 vCPUs (AMD EPYC), summing to 4.1 min.", "r²SCAN+U single point, 4 runs (spin-polarised): from 15 s (14 atoms, 4×4×4 k-mesh) to 24 s (28 atoms, 9 k-points, cell with vacuum) on 4 vCPUs (AMD EPYC), summing to 75 s.", "r²SCAN+U single point with band energies, 3 runs (spin-polarised, cell with vacuum): from 58 s (42 atoms, 16 k-points, bands at 28 k-points) to 2.3 min (70 atoms, 9 k-points, bands at 20 k-points) on 16 vCPUs (AMD EPYC), summing to 5.3 min.", "r²SCAN+U single point with band energies (14 atoms, 36 k-points, bands at 1 k-point, spin-polarised): 11 s on 4 vCPUs (AMD EPYC).", "HSE06 single point with band energies (14 atoms, 36 k-points, bands at 2 k-points, spin-polarised): 23 s on 16 vCPUs (AMD EPYC).", "HSE06 single point, 3 runs (spin-polarised, cell with vacuum): from 72 s (28 atoms, 9 k-points) to 1.8 min (42 atoms, 4 k-points) on 16 vCPUs (AMD EPYC), summing to 4.3 min.", "Together these used 8.5 vCPU-hours.", "These runs were for 3 cuts of its faces together."]}}